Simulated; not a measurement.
{"formula": "Hg4BeSe5", "space_group": "I-4", "property": "lattice thermal conductivity", "of": {"temperature_K": 600}, "method": {"name": "the phonons' Boltzmann equation with three-phonon, four-phonon and isotope scattering, and wave-like tunnelling between branches, on forces from r²SCAN+rVV10", "program": "The DFT code, phono3py 4.13 and FourPhonon 1.3, with our own scripts for the force constants", "known_error": "In our tests near 300 K, some in PBEsol, crystals that were too anharmonic for this method or had imaginary modes came out at 0.3 to 4 times the measured value."}, "notes": ["Hg and Be are ordered here on sites with like surroundings, over which a real sample may mix them at random. The conductivity is the ordered model's. Scattering by disorder is left out, so the disordered alloy's may be several times lower, above all where it mixes unlike masses.", "An element's sites are numbered in the order in which the structure lists them.", "Wavevectors q are in the reciprocal axes of the conventional cell. After ≡ comes the shortest equivalent one.", "The values leave out spin–orbit coupling.", "The remaining notes are on the crystal's structure and ground state.", "With spin–orbit coupling a gap in r²SCAN+rVV10 is usually too narrow, so it needn't be nearer the real one than the gap without."], "caution": "Some of these results are doubtful; see the notes after them.", "values": {"conductivity_W_per_m_K": null}, "structure": {"cell": {"a": 9.336, "c": 5.957}, "sites": [["Hg", "8g", 0.1011, 0.2874, 0.4983], ["Be", "2a", 0, 0, 0], ["Se", "2c", 0, 0.5, 0.25], ["Se", "8g", 0.0843, 0.8201, 0.789]], "relaxed_in": "r²SCAN+rVV10", "starting_structure": "a calculated one, made by putting other elements into a structure from the Materials Project or the Crystallography Open Database and relaxing it with the learned potential PET-OMat"}, "ground_state": {"method": "r²SCAN+rVV10", "program": "dft", "energy_above_hull_meV_per_atom": 35, "magnetic_order": "none"}, "notes_on_the_results": {"notes": ["The conductivity isn't settled, since in displacements as large as thermal motion's at 600 K the cubic forces are 36.7% of the harmonic ones, and we trust force constants of the lattice at rest only up to 30%. The fitted force constants give no imaginary phonon.", "Its phonons' widths are on average 33.1% of their frequencies, counting none as over 100%, where we trust this perturbation theory only up to 8%. Without four-phonon scattering, whose calculated rates are unsure once they are so high, the mean width would be 13.6%. The solution itself came to 0.28 W/(m K), as a mean over directions. That and the figures below may be far off, and count as no values. In our tests, crystals that were too anharmonic mostly came out at 0.4 to 0.9 times their measured conductivities, but CuI at 4 times. The force constants were fitted to the forces in 142 randomly displaced supercells, without the long-range forces of Born charges, for which the crystal's gap in r²SCAN+rVV10 is too narrow.", "By direction, the solution came to 0.28 W/(m K) in the plane of a and b, and 0.28 along c.", "The heat capacity is 1.57 MJ/(m³ K). In displacements as large as classical thermal motion's, the cubic forces are 37% of the harmonic ones. The strongest bonds set that figure, which says little of a loosely held atom. Over all the modes, most of which carry little heat, the phonons' widths are on average 33.1% of their frequencies, and would be 13.6% without four-phonon scattering. Four-phonon collisions make 56% of the scattering of those that carry the heat.", "Half of the heat is carried by phonons below 13 cm⁻¹, and nine tenths below 75, in a spectrum that reaches 461 and whose widest gap runs from 199 to 436. Half is carried by free paths of over 4.3 nm, in modes that hold 0.23% of the heat capacity. Half is carried by phonons that are faster than 1.5 km/s, and half by those that live longer than 3.6 ps. These medians follow whichever modes still carry the heat, so more scattering can raise them.", "By frequency, in steps of 20 cm⁻¹ from zero, the shares of the heat are 60, 10, 7, 16, 1, 1 and 3%, with 4% above 140. By branch, counted from the lowest at each wavevector, the first 6 carry 32, 25, 3, 1, 1 and 1%, and the other 24 together 38%.", "These are the 8 modes with the largest shares of the heat on this mesh of 882 wavevectors, each with its number of equivalent wavevectors, its frequency, speed and lifetime, and their joint share: branch 1 at q = (1/7, 0, 0), ×4, 7 cm⁻¹, 1.8 km/s, 21 ps, 10.5%; branch 2 at q = (1/7, 0, 0), ×4, 9 cm⁻¹, 1.6 km/s, 23 ps, 9.5%; branch 1 at q = (1/7, 0, 1/9), ×8, 9 cm⁻¹, 1.1 km/s, 14 ps, 6.1%; branch 2 at q = (1/7, 0, 1/9), ×8, 12 cm⁻¹, 1.5 km/s, 6.6 ps, 4.6%; branch 1 at q = (1/7, 1/7, 0), ×4, 9 cm⁻¹, 1.6 km/s, 13 ps, 4.5%; branch 2 at q = (1/7, 1/7, 0), ×4, 12 cm⁻¹, 1.5 km/s, 10 ps, 3.3%; branch 1 at q = (0, 0, 1/9), ×2, 10 cm⁻¹, 1.4 km/s, 14 ps, 3.2%; branch 2 at q = (0, 0, 1/9), ×2, 10 cm⁻¹, 1.4 km/s, 14 ps, 3.2%. The modes nearest Γ also stand for the longer waves that the mesh misses, so their shares, and those of the lowest frequencies, depend on the mesh. The four-phonon rates are sampled at random, so the lifetime and share of a mode that is scattered mostly that way can be far off.", "It would be 74% higher without four-phonon scattering, the same with one isotope of each element, and the same by relaxation times. Tunnelling between modes gives 73% of it, or 0.21 W/(m K), which is left out of the shares of the heat above. Our own correction for the longest sound waves, which phono3py's mesh samples poorly, gives 5% of the conductivity. In grains of 100 nm, whose walls scatter every phonon, it is 0.27 W/(m K), or 96% as much. Of the heat in those grains, tunnelling aside, half is carried below 16 cm⁻¹ and nine tenths below 77, and the lowest three branches carry 55%. With the bulk crystal's tunnelling, the conductivity within such a grain is 0.27 W/(m K) along a, 0.27 along b and 0.28 along c. Tunnelling isn't calculated again for the mean values without four-phonon scattering, with one isotope of each element and in grains, but is held at 0.21 W/(m K).", "By the fitted force constants, the lowest optical mode at Γ is 23 cm⁻¹, moving the atoms mostly perpendicular to c, with 89% of its kinetic energy on Hg and 11% on Se (11% on Se2); and the lowest mode of the waves that double the cell, at the zone-boundary point q = (0, 0, 1) ≡ (1, 0, 0), is 15 cm⁻¹, moving the atoms mostly perpendicular to c, with 87% of its kinetic energy on Hg and 13% on Se. Under 40 cm⁻¹ the fit can be off by tens of cm⁻¹, and can hide a weak instability.", "At 600 K its phonons are strongly damped. Heat then also shifts their frequencies, which is left out, and can change the value by a third or more.", "A separate calculation of its harmonic spectrum, by frozen waves, found no imaginary mode at its own wavevectors.", "The remaining notes are on the crystal's structure and ground state.", "In r²SCAN+rVV10, a gap as narrow as this crystal's is often half the real one, or less."]}, "run_times": {"this_property": ["Drawing of randomly displaced supercells: 1 s on 4 vCPUs (Intel Xeon).", "r²SCAN+rVV10 single point, 146 runs: from 20 s (30 atoms, 24 k-points) to 91 s (50 atoms, 48 k-points) on 16 vCPUs, summing to 97 min.", "phono3py and FourPhonon, phonon Boltzmann transport with three-phonon scattering and randomly sampled four-phonon processes, after a fit of force constants to given forces (10 atoms, 882 three-phonon q-points): 3.3 min on 16 vCPUs (AMD EPYC).", "Together these used 27 vCPU-hours."]}}